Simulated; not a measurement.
{"series": "Loss of NiPr2 from MCp2(NiPr2) as a radical, in the gas", "what_changes": "the central atom, M", "about": "These values are gathered from the members' own records, and the series may have further members that aren't given here. A pair of members is compared in the methods that have both. The methods disagree on it if two put it in opposite orders, each by more than any stated margin, and it's otherwise too close to tell if one is within that margin. Signs are counted likewise. A percentage is null where the mean size is within the margin. Agreement between methods doesn't show that they're right.", "quantities": [{"quantity": "the reaction's enthalpy at 298 K, in kJ/mol", "methods_and_checks": ["Single points, in Gaussian bases, on PBE0-D3(BJ) structures, with shared vibrational and spin–orbit terms. CCSD(T) is in a triple-zeta basis, with MP2's correction to quadruple zeta. A member may never have been made. The check that follows covers only the members that are marked as within it. On 30 measured transition metals' bond enthalpies (nearly all to F, Cl or methyl, and none of them to Zr or Hf), ωB97M-V is off by a mean of 18 kJ/mol (4.8%), and passes the marks that were set beforehand."], "members": [{"member": "ScCp2(NiPr2)", "ωB97M-V": 296.9, "PBE0-D3(BJ)": 284.8, "r²SCAN-D4": 280.9, "ωB97M(2)": 313.5, "CCSD(T)": 320.6}, {"member": "YCp2(NiPr2)", "note": "The DFT code warned of YCp2 in CCSD(T) (large singles), so that method's value is less sure.", "ωB97M-V": 363.2, "PBE0-D3(BJ)": 339.7, "r²SCAN-D4": 331.0, "ωB97M(2)": 354.0, "CCSD(T)": 362.8}, {"member": "LaCp2(NiPr2)", "note": "CCSD(T) is unsure for LaCp2, whose T1 diagnostic is 0.070.", "ωB97M-V": 363.0, "PBE0-D3(BJ)": 333.8, "r²SCAN-D4": 325.8, "ωB97M(2)": 354.0, "CCSD(T)": 360.4}], "agreement": {"margin": 4.0, "all methods": {"on_each_member's_sign": {"agree": 3, "disagree": 0}, "on_each_pair's_order": {"agree": 2, "disagree": 0, "too_close_to_tell": 1}}, "PBE0-D3(BJ) against ωB97M-V": {"on_each_member's_sign": {"agree": 3, "disagree": 0}, "on_each_pair's_order": {"agree": 2, "disagree": 0, "too_close_to_tell": 1}, "mean_difference": -21.6, "mean_absolute_difference_as_percent_of_the_mean_size": 6.3, "mean_absolute_difference_in_changes_between_members_as_percent_of_their_mean_size": 25.8}, "r²SCAN-D4 against ωB97M-V": {"on_each_member's_sign": {"agree": 3, "disagree": 0}, "on_each_pair's_order": {"agree": 2, "disagree": 0, "too_close_to_tell": 1}, "mean_difference": -28.5, "mean_absolute_difference_as_percent_of_the_mean_size": 8.3, "mean_absolute_difference_in_changes_between_members_as_percent_of_their_mean_size": 32.0}, "ωB97M(2) against ωB97M-V": {"on_each_member's_sign": {"agree": 3, "disagree": 0}, "on_each_pair's_order": {"agree": 2, "disagree": 0, "too_close_to_tell": 1}, "mean_difference": -0.533, "mean_absolute_difference_as_percent_of_the_mean_size": 3.4, "mean_absolute_difference_in_changes_between_members_as_percent_of_their_mean_size": 38.9}, "CCSD(T) against ωB97M-V": {"on_each_member's_sign": {"agree": 3, "disagree": 0}, "on_each_pair's_order": {"agree": 2, "disagree": 0, "too_close_to_tell": 1}, "mean_difference": 6.9, "mean_absolute_difference_as_percent_of_the_mean_size": 2.6, "mean_absolute_difference_in_changes_between_members_as_percent_of_their_mean_size": 39.7}}}, {"quantity": "the length of the bond that breaks, in Å", "methods_and_checks": ["Relaxed in PBE0-D3(BJ), in the DFT code. On 33 measured gas-phase bond lengths, PBE0-D3(BJ) is off by a mean of 0.009 Å (0.5%), and passes the marks that were set beforehand."], "members": [{"member": "ScCp2(NiPr2)", "PBE0-D3(BJ)": 2.035}, {"member": "YCp2(NiPr2)", "PBE0-D3(BJ)": 2.183}, {"member": "LaCp2(NiPr2)", "PBE0-D3(BJ)": 2.293}]}]}